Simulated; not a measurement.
{"formula": "RhIrZnGe", "space_group": "F-43m", "property": "band gap", "method": {"name": "HSE06, without phonons or spin–orbit coupling", "program": "dft", "known_error": "In our tests HSE06 closed several narrow gaps, of up to 0.3 eV, and an optical one of 0.75 eV. A zero can also be false where the real crystal has a lower symmetry."}, "structure": {"cell": {"a": 6.019}, "sites": [["Rh", "4a", 0, 0, 0], ["Ir", "4b", 0.5, 0.5, 0.5], ["Zn", "4c", 0.25, 0.25, 0.25], ["Ge", "4d", 0.75, 0.75, 0.75]], "relaxed_in": "r²SCAN", "starting_structure": "a calculated one from the Alexandria database"}, "values": {"band_gap_eV": 0.0, "band_gap_with_spin_orbit_eV": null}, "ground_state": {"method": "r²SCAN", "program": "dft", "energy_above_hull_meV_per_atom": 74, "band_gap_eV": 0.0, "band_gap_with_spin_orbit_eV": 0.0, "magnetic_order": "none"}, "notes_on_the_results": {"notes": ["HSE06 with spin–orbit coupling wasn't run, since so plain a metal would have no gap with it either."]}, "run_times": {"this_property": ["HSE06 single point with band energies (4 atoms, 7×7×7 k-mesh, bands at 7 k-points): 14 s on 16 vCPUs (AMD EPYC)."]}}